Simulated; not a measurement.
{"material": "amorphous Ge₃₃Se₃₇S₃₀", "family": "infrared chalcogenide glasses", "design": {"base": "Ge", "second": "S", "second_percent": 30, "third": "Se", "third_percent": 37, "fourth": null, "fourth_percent": 0}, "nominal_atomic_percent": {"Ge": 33.0, "S": 30.0, "Se": 37.0}, "method": "One cell of this glass, which learned potentials quenched from the melt and DFT then relaxed. One cell's values scatter about the glass's. The melts were cooled under a load, which was chosen to bring six trial glasses near their measured densities. So fast a quench leaves more disorder than a real glass has, and the composition may really crystallise or unmix. VASP then calculated the cells in r²SCAN+rVV10 at one k-point, without spin. A cell counts as relaxed if no force is over 0.15 eV/Å. A learned potential proposes how the ions follow a strain or a field, and directions in which it slides are pinned. That can leave one cell's modulus a fifth too high. The moduli are Voigt's averages, an upper bound. Neighbours are counted within 0.4 Å of the sum of their covalent radii but not across four-membered rings, and their means are over the atoms. The mean bond length averages each kind of bond's median. The formation energy is from the elements' crystals and molecules, whose runs had their own cutoff and k-meshes, with no correction. The electrons' responses are plain r²SCAN's. The spectrum is of independent electrons on a finer mesh, with the empty bands raised by HSE06's shift. Tauc's line is fitted where α is 100,000 to 400,000 per cm. The index is at 1550 nm, from that spectrum alone. The index leaves out the defects' absorption, below the Tauc gap or under 0.25 eV in r²SCAN. A nearly gapless cell's index can be a fifth from the others'.", "check_against_measurements": {"summary": "Against measurements on chalcogenide films and glasses, this method's mean error, and its root-mean-square error in a change, were: density 3% low and 4% (32 cases, and 1 with no value); Young's modulus 14% low and 20% (32 cases); index 7% high and 11% (18 cases); dielectric constant κ 4% high and 24% (8 cases, and 2 with no value); Tauc gap 22% low and 29% (27 cases). Over amorphous materials of all sorts, they were 1% high and 2% for 50 bond lengths, and 1% high and 13% for 53 coordination numbers. Between like materials the Tauc gap did no better than predicting no change. There were too few cases to judge dielectric constant κ. No formation energy or thermal conductivity was compared.", "properties": {"density": {"bar": "met", "least_change_taken_as_resolved": "10%"}, "Young's modulus": {"bar": "missed, with an error in a change of 20%, against a bar of 13% and 44% for predicting no change", "least_change_taken_as_resolved": "22%"}, "refractive index": {"bar": "missed, with an error in a change of 11%, against a bar of 3.5% and 22% for predicting no change", "least_change_taken_as_resolved": "13%"}, "mean bond length": {"bar": "missed, with an error in a change of 2.7% among films, against a bar of 2% and 22% for predicting no change", "least_change_taken_as_resolved": "4%"}, "mean coordination number": {"bar": "missed, with an error in a change of 13% (15% among films), against a bar of 10% and 69% for predicting no change", "least_change_taken_as_resolved": "17%"}}, "failed": {"Tauc gap, between like materials": "an error in a change of 29%, against a bar of 9% and 24% for predicting no change"}}, "atoms_in_the_cell": {"Ge": 33, "S": 30, "Se": 37}, "density_g_per_cm3": 3.643, "youngs_modulus_gpa": 19.925, "mean_coordination": 2.64, "mean_bond_length_angstrom": 2.317, "formation_energy_ev_per_atom": -0.223, "static_dielectric_constant": 7.88, "refractive_index": 2.357, "tauc_gap_ev": 1.785, "bulk_modulus_gpa": 12.41, "shear_modulus_gpa": 8.084, "electronic_dielectric_constant": 5.53, "hse06_gap_between_levels_at_gamma_ev": 1.487, "failures": [], "structure_from_the_learned_potential": {"cubic_cell_side_angstrom": 14.182, "positions_angstrom": {"Ge": [[2.708, 1.02, 12.497], [8.425, 1.153, 8.609], [2.459, 12.845, 1.452], [3.099, 4.553, 5.308], [12.884, 5.38, 8.016], [11.277, 3.089, 9.27], [10.38, 13.764, 10.083], [13.688, 0.696, 11.224], [9.709, 10.8, 4.304], [9.953, 6.84, 12.205], [9.313, 7.25, 4.225], [5.677, 4.843, 0.782], [10.513, 1.569, 2.918], [5.073, 2.552, 7.645], [1.19, 9.856, 2.896], [1.109, 10.029, 7.467], [12.777, 12.632, 2.809], [7.308, 9.169, 6.256], [13.291, 11.709, 9.804], [3.621, 6.062, 12.545], [4.576, 10.74, 8.363], [11.041, 4.837, 4.333], [1.122, 12.152, 12.484], [0.318, 5.112, 2.888], [8.704, 8.027, 9.423], [6.121, 10.216, 10.901], [7.448, 2.466, 1.09], [6.507, 7.883, 13.546], [0.721, 7.149, 14.118], [4.019, 3.329, 10.259], [2.008, 7.198, 6.503], [8.304, 13.245, 1.989], [12.501, 5.505, 14.041]], "S": [[5.861, 3.976, 9.16], [9.077, 3.27, 8.857], [7.339, 7.518, 7.763], [7.117, 3.869, 13.549], [2.794, 13.231, 11.498], [9.019, 10.59, 6.442], [11.974, 4.973, 10.107], [5.713, 6.553, 11.915], [1.536, 6.792, 2.009], [6.229, 3.633, 2.571], [10.618, 4.888, 13.112], [11.199, 2.674, 4.722], [3.116, 2.079, 8.622], [4.632, 9.0, 9.767], [0.176, 5.447, 12.806], [4.637, 1.979, 11.932], [9.693, 2.521, 1.087], [8.305, 9.865, 10.589], [1.972, 11.136, 0.086], [5.768, 7.031, 1.295], [0.496, 10.522, 11.104], [2.791, 5.157, 10.665], [7.256, 8.079, 4.3], [4.84, 3.171, 5.528], [12.75, 11.16, 1.144], [1.898, 8.205, 8.488], [13.186, 10.599, 7.887], [8.547, 6.168, 10.642], [7.902, 11.256, 2.963], [8.308, 0.157, 10.643]], "Se": [[8.845, 7.984, 13.967], [6.532, 0.255, 0.876], [9.919, 5.925, 6.132], [10.289, 14.12, 7.765], [5.701, 10.122, 13.245], [5.795, 12.254, 9.698], [11.119, 11.668, 10.794], [9.692, 12.91, 0.055], [3.438, 4.478, 0.109], [5.228, 10.28, 6.134], [10.606, 10.86, 0.598], [6.555, 0.729, 7.239], [0.599, 8.878, 5.401], [3.866, 6.813, 5.088], [12.529, 0.647, 2.004], [0.987, 2.445, 11.629], [12.793, 2.925, 7.529], [13.125, 5.99, 4.585], [0.958, 12.517, 3.428], [1.654, 4.951, 7.168], [13.018, 3.878, 1.506], [13.485, 13.49, 13.11], [10.892, 8.896, 3.633], [11.577, 12.248, 4.802], [3.669, 9.877, 2.839], [2.511, 0.922, 0.728], [4.371, 12.139, 2.63], [13.995, 13.857, 9.13], [2.53, 11.855, 7.787], [1.92, 3.474, 3.558], [2.52, 8.149, 12.968], [12.634, 7.831, 0.384], [11.014, 8.212, 8.948], [8.809, 0.344, 3.911], [11.663, 8.245, 11.24], [11.421, 1.527, 11.24], [9.679, 5.607, 2.558]]}}, "structure_relaxed_by_dft": {"cubic_cell_side_angstrom": 14.199, "positions_angstrom": {"Ge": [[2.822, 1.151, 12.581], [8.377, 0.958, 8.683], [2.039, 13.441, 1.826], [2.75, 4.427, 5.46], [12.809, 4.479, 7.175], [11.433, 2.717, 9.151], [10.26, 13.667, 10.396], [13.734, 0.713, 11.425], [9.417, 10.833, 4.347], [10.174, 6.751, 11.755], [8.941, 7.307, 3.91], [5.962, 4.941, 0.689], [10.743, 1.664, 3.09], [5.015, 2.459, 7.57], [1.329, 10.1, 2.628], [0.933, 9.928, 7.812], [12.735, 12.46, 3.338], [6.972, 8.994, 6.153], [13.207, 11.618, 10.256], [3.86, 6.218, 12.489], [4.452, 10.635, 8.423], [11.055, 5.218, 4.02], [1.149, 12.264, 12.863], [0.276, 5.238, 2.662], [8.663, 7.759, 9.033], [6.298, 10.092, 10.699], [7.649, 2.568, 1.205], [6.868, 7.901, 13.31], [0.906, 7.26, 13.971], [4.134, 3.385, 10.211], [1.702, 7.144, 6.786], [8.319, 13.59, 2.306], [12.708, 5.608, 13.764]], "S": [[5.92, 3.954, 8.951], [9.236, 3.02, 8.698], [7.091, 7.238, 7.557], [7.417, 3.864, 13.572], [2.722, 13.308, 11.649], [8.713, 10.354, 6.436], [12.293, 4.69, 9.483], [5.966, 6.553, 11.757], [1.722, 6.708, 1.798], [6.412, 3.859, 2.586], [10.891, 4.869, 12.761], [11.641, 3.152, 4.501], [3.107, 2.095, 8.674], [4.68, 8.864, 9.77], [0.378, 5.627, 12.549], [4.773, 2.01, 11.817], [9.922, 2.508, 1.174], [8.423, 9.708, 10.074], [2.154, 11.396, 0.424], [6.192, 7.144, 1.097], [0.401, 10.539, 11.617], [2.987, 5.268, 10.623], [6.859, 8.087, 4.101], [4.447, 2.943, 5.468], [12.623, 11.2, 1.488], [1.729, 8.083, 8.818], [13.03, 10.485, 8.342], [8.633, 5.966, 10.384], [7.674, 11.615, 3.121], [8.193, 0.195, 10.836]], "Se": [[9.229, 8.126, 13.441], [6.496, 0.47, 1.238], [9.7, 6.065, 5.793], [10.138, 13.677, 8.045], [6.066, 10.135, 13.065], [5.825, 12.157, 9.624], [11.068, 11.697, 11.354], [9.904, 13.384, 0.481], [3.748, 4.56, 14.17], [4.879, 10.113, 6.153], [10.498, 11.178, 0.879], [6.527, 0.631, 7.221], [0.57, 8.934, 5.664], [3.619, 6.636, 5.449], [12.845, 0.575, 2.764], [1.029, 2.495, 11.585], [12.821, 1.971, 7.45], [13.081, 6.503, 4.076], [0.675, 12.001, 4.186], [1.298, 4.817, 7.391], [13.119, 3.945, 1.212], [13.582, 13.73, 13.454], [10.462, 8.998, 3.324], [11.187, 12.204, 5.103], [3.731, 10.396, 3.009], [3.105, 1.313, 0.662], [4.155, 12.738, 2.943], [13.89, 13.697, 9.412], [2.361, 11.75, 8.189], [1.614, 3.494, 3.612], [2.774, 8.331, 12.986], [12.812, 7.921, 0.171], [10.939, 7.767, 8.361], [8.918, 0.728, 4.206], [11.735, 8.129, 10.575], [11.415, 1.514, 11.335], [9.6, 5.752, 2.224]]}}, "run_times": ["melt and quench on a learned NEP in LAMMPS, and an anneal on PET-MAD-S 1.6, 6 runs (100 atoms): 1,139 to 1,654 s each on 4 vCPUs (AMD EPYC).", "r²SCAN+rVV10 relaxation in VASP, 6 runs (100 atoms): 539 to 1,708 s each on 16 vCPUs (AMD EPYC, Intel Xeon).", "r²SCAN response to a field in VASP, 4 runs (100 atoms): 2,239 to 3,266 s each on 16 vCPUs (AMD EPYC).", "r²SCAN+rVV10 force constants in VASP, 4 runs (100 atoms): 853 to 1,745 s each on 16 vCPUs (AMD EPYC, Intel Xeon).", "r²SCAN+rVV10 elastic constants in VASP, 6 runs (100 atoms): 886 to 1,622 s each on 16 vCPUs (AMD EPYC, Intel Xeon).", "HSE06 levels in VASP, 4 runs (100 atoms): 123 to 199 s each on 16 vCPUs (AMD EPYC, Intel Xeon).", "r²SCAN optical spectrum in VASP, 4 runs (100 atoms): 491 to 810 s each on 16 vCPUs (AMD EPYC)."]}